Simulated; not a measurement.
{"film": "amorphous In–Zn oxide (In:Zn = 5:1)", "defect": "an oxygen vacancy", "method": "Plane-wave PAW DFT in VASP 6.6.1, with the potentials In_d, Ga_d_GW, Zn, O and H, at 450 eV, in a periodic amorphous cell of about 72 metal atoms, made self-consistent at the one k-point (¼, ¼, ¼). Each run begins with a rough one in PBEsol, which in a charged cell gives a BRMIX warning, as it starts from neutral atoms. Every run is a single point at a structure that r²SCAN relaxed in our DFT code, in a cell that a learned potential had quenched. A defect's structure is a minimum from a search about one site. It needn't be the lowest there, nor its charge the stable one. The cell has one defect for about 100 O, and a uniform background cancels any charge. Its O are matched to the perfect film's by the least movement, which also names any vacant site, and a distance from the defect is from the nearest of that site and its H. r²SCAN and LAK are meta-GGAs, and HSE06 is a screened hybrid. A quadrupole coupling, as NMR sees it, is C_Q = eQV_zz/h, where V_zz is the largest principal value in size of the electric field gradient at the nucleus, with the atoms at rest and no spin. η is that tensor's asymmetry, from 0 to 1, and near 1 the sign of C_Q means little. Q is 2.85783 for ²H, −25.58 for ¹⁷O, 772 for ¹¹⁵In, 107 for ⁷¹Ga and 122 for ⁶⁷Zn, in mb (Pyykkö, Mol. Phys. 116, 1328, 2018), the last good to 8%. The cores are frozen, so their polarisation is left out. The atoms described are any H, any hydroxyl's O, the nearest metal to any H on metal and, where electrons are trapped, the nearby metal or pair of metals whose spheres gain most s electrons in r²SCAN. Beside an H, those must also match the metals that hold the electrons in our DFT code. If that leaves no O or no metal, the most changed one is added, which is that within 4 Å whose 1s level the defect moves most, up or down. In, Ga and Zn count as bonded to O within 2.65, 2.35 and 2.5 Å, and to H within 2.45, 2.2 and 2.25, and H to O within 1.3.", "film's_making": "The film is modelled by 7 cubic, periodic and stoichiometric cells of 174 atoms, with no surface and no hydrogen of their own. A learned potential cooled each from a melt, at 30 K/ps from 1,900 to 700 K, at no pressure. Most compositions were cooled more slowly, but those like this one then tend to crystallise. 1 more of this film's cells was dropped for beginning to crystallise. r²SCAN relaxed the cells to zero pressure, though a cube keeps a shear stress of about 1 GPa, and aged them: it put a vacancy (neutral, and +2) or a proton at each O, or a hydride beside each metal atom, relaxed, undid that and relaxed again, and kept any form that was over 0.04 eV lower with no O–O or metal–metal bond. A wider search can still find lower ones. A sputtered or ALD film isn't made so, and its structure may differ.", "known_errors": "Against PySCF's r²SCAN with all electrons in 11 small molecules, the gradients at In, Ga and Zn were on average 10 to 12% too small with the usual potentials, and 2 to 4% with semicore ones, which free the next s and p shells. With either they were about 4% too small at O, and 3% too large at H. In four cells of amorphous InGaZnO₄, semicore potentials raised In's by 10%, Ga's by 9% and Zn's by 4%. No value here is corrected for that. In five defects' cells with the usual potentials, a cutoff of 600 eV or four k-points moved an element's in r²SCAN by under 1% on average. No larger cell was tried, and no second code has repeated a film.", "lab_check": "Against seven measured couplings of Zn, Ga and O in crystalline oxides and hydroxides, r²SCAN's median miss was 20%, which misses our bar of 15%, LAK's 20% and HSE06's 18%. r²SCAN's were 20 to 26% too small at three Ga, 43% at the one Zn, and up to 17% too large at three O. With semicore potentials, which we tried afterwards, its median miss was 18%. We found none at In or H, or in a film.", "series": "Quadrupole couplings: oxygen vacancies in amorphous In–Zn oxide (In:Zn = 5:1)", "cell": {"name": "cell 3, site 164", "atoms_with_no_defect": "In60 Zn12 O102", "side_Å": 13.24, "film's_density_g/cm³": 6.63}, "charge": "0", "metals_about_the_vacant_site_in_the_perfect_film": "In2Zn", "atoms_within_4_Å_of_the_defect_or_described_below,_by_their_numbers_in_this_cell,_xyz_in_Å": "the vacant site: 0.00 0.00 0.00; In 28: -0.66 -0.83 -0.64; In 38: -0.61 1.86 0.81; Zn 60: 1.75 0.32 -1.33; O 90: 1.04 -1.68 -1.72; O 110: -1.94 -1.92 0.66; O 78: 2.12 -1.05 1.64; O 171: -1.75 2.24 -0.96; O 74: -1.65 -0.43 -2.50; O 126: 0.69 1.65 2.47; O 145: 2.56 1.67 0.03; O 103: 0.87 1.56 -2.54; Zn 67: 2.23 -2.22 -0.06; In 24: -0.35 -2.67 2.08; In 33: 2.72 0.91 2.00; In 51: -1.19 1.69 -2.88; O 85: 3.39 -0.74 -0.93; O 135: 0.61 -3.52 0.43; O 101: -1.19 -1.04 3.23; O 157: 0.24 3.70 0.05; O 164: -2.55 2.15 1.77", "about_this_form": ["In r²SCAN this form's highest filled level lies 0.3 to 0.7 eV under the conduction edge. "], "nuclei": [{"nucleus": "¹⁷O of atom 90", "is": "the most changed O within 4 Å", "neighbours_(and_how_many_O_each_metal_has)": "Zn at 2.11 Å (5 O), Zn at 2.16 Å (4 O), In at 2.17 Å (5 O), In at 2.18 Å (3 O)", "from_the_defect_Å": 2.62, "in_the_perfect_film": "In at 2.08 Å (6 O), In at 2.09 Å (5 O), Zn at 2.15 Å (5 O), Zn at 2.36 Å (5 O)", "moved_from_there_Å": 0.26, "in_the_perfect_film_in_r²SCAN": {"C_Q_MHz": -2.87, "η": 0.84}, "C_Q_MHz": {"r²SCAN": -4.7, "LAK": -4.4, "HSE06": -4.94}, "η": {"r²SCAN": 0.04, "LAK": 0.03, "HSE06": 0.04}}, {"nucleus": "¹¹⁵In of atom 28", "is": "a metal with a share of the trapped electrons", "neighbours": "O at 2.12, 2.15 and 2.18 Å; nearest metal Zn at 2.76 Å", "from_the_defect_Å": 1.23, "in_the_perfect_film": "O at 2.08, 2.13, 2.14, 2.14, 2.40 and 2.47 Å; nearest metal Zn at 3.08 Å", "moved_from_there_Å": 0.96, "s_electrons_gained_in_r²SCAN": 0.18, "in_the_perfect_film_in_r²SCAN": {"C_Q_MHz": -187, "η": 0.04}, "C_Q_MHz": {"r²SCAN": 196, "LAK": 203, "HSE06": 206}, "η": {"r²SCAN": 0.14, "LAK": 0.1, "HSE06": 0.07}}, {"nucleus": "¹¹⁵In of atom 38", "is": "a metal with a share of the trapped electrons", "neighbours": "O at 2.12, 2.14, 2.17 and 2.19 Å; nearest metal In at 3.05 Å", "from_the_defect_Å": 2.12, "in_the_perfect_film": "O at 2.10, 2.13, 2.14, 2.18 and 2.21 Å; nearest metal Zn at 3.27 Å", "moved_from_there_Å": 0.04, "s_electrons_gained_in_r²SCAN": 0.06, "in_the_perfect_film_in_r²SCAN": {"C_Q_MHz": 161, "η": 0.62}, "C_Q_MHz": {"r²SCAN": -185, "LAK": -176, "HSE06": -193}, "η": {"r²SCAN": 0.6, "LAK": 0.59, "HSE06": 0.55}}], "other_atoms_within_4_Å": {"columns": "the atom (and its neighbours), its distance from the defect in Å, C_Q in MHz in the perfect film in r²SCAN, the same here in r²SCAN, LAK and HSE06, and η here in r²SCAN", "rows": ["Zn 60 (4 O, was 5 O) 2.22 17.0 31.1 31.3 30.9 0.69", "O 110 (In4) 2.80 3.58 2.21 2.11 2.34 0.84", "O 78 (In2Zn) 2.88 -4.12 -4.03 -3.81 -4.24 0.94", "O 171 (In4) 3.00 2.23 2.05 1.88 2.15 0.73", "O 74 (In4) 3.02 -1.87 1.77 1.59 1.90 0.65", "O 126 (In4) 3.05 2.96 3.56 3.32 3.77 0.37", "O 145 (In3Zn) 3.06 1.74 -1.53 -1.48 -1.56 0.74", "O 103 (InZn3) 3.11 -2.73 -3.48 -3.34 -3.66 0.55", "Zn 67 (5 O) 3.15 -11.2 -8.8 -9.1 -9.1 0.94", "In 24 (5 O) 3.40 305 316 311 333 0.52", "In 33 (5 O) 3.50 -218 -228 -228 -241 0.55", "In 51 (5 O) 3.54 -156 180 178 190 0.62", "O 85 (In2Zn2) 3.59 3.15 2.53 2.32 2.68 0.15", "O 135 (In3Zn, was In4Zn) 3.60 -2.61 -2.57 -2.44 -2.71 0.67", "O 101 (In4) 3.60 3.73 3.38 3.17 3.56 0.36", "O 157 (In4) 3.71 3.43 3.56 3.34 3.76 0.26", "O 164 (In3Zn) 3.78 -3.08 -2.97 -2.71 -3.27 0.93"]}, "run_times": ["r²SCAN ground state, with core levels and field gradients, in VASP, 2 runs (173 to 174 atoms): 439 to 604 s each on 16 vCPUs (AMD EPYC, Intel Xeon).", "LAK ground state, with core levels and field gradients, in VASP (173 atoms): 687 s on 16 vCPUs (AMD EPYC).", "HSE06 ground state, with core levels and field gradients, in VASP (173 atoms): 2,518 s on 16 vCPUs (Intel Xeon)."]}